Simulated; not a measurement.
{"formula": "LaMg5Ga2", "space_group": "Immm", "property": "plasma frequency and Fermi velocity", "method": {"name": "r²SCAN", "program": "The DFT code and BoltzTraP2 26.3.1", "known_error": "In our tests on 28 metals, its plasma frequencies missed the measured ones by 13% in the median and were mostly too high, most of all in the magnets Fe and FeSn, at 1.7 and 2.6 times the measured."}, "notes": ["BoltzTraP2 interpolated the bands from 537 irreducible k-points. The sums over the Fermi surface are at 300 K, without spin–orbit coupling. The plasma frequency is Drude's, unscreened. All electrons are taken to have one mean free path λ, which isn't calculated. Correlations that make electrons heavier are left out."], "values": {"plasma_frequency_eV": 3.89, "rms_fermi_velocity_1e5_m_per_s": 6.12, "resistivity_times_mean_free_path_1e-16_ohm_m2": 21.0, "lowest_plasma_frequency_eV": 3.61, "highest_plasma_frequency_eV": 4.2, "resistivity_times_mean_free_path_along_best_axis_1e-16_ohm_m2": 19.9, "resistivity_times_mean_free_path_along_worst_axis_1e-16_ohm_m2": 22.0}, "structure": {"cell": {"a": 4.365, "b": 8.179, "c": 10.327}, "sites": [["La", "2a", 0, 0, 0], ["Mg", "2d", 0.5, 0, 0.5], ["Mg", "8l", 0, 0.1823, 0.3441], ["Ga", "4j", 0.5, 0, 0.2317]], "relaxed_in": "r²SCAN", "starting_structure": "a calculated one from the Alexandria database"}, "ground_state": {"method": "r²SCAN", "program": "dft", "energy_above_hull_meV_per_atom": 29, "magnetic_order": "none"}, "notes_on_the_results": {"notes": ["The plasma frequency is 4.20 eV along a, 3.85 along c and 3.61 along b, with a root mean square of 3.89. On their own k-mesh, these sums have 0.36 states per eV and atom at the Fermi level.", "The resistivity times λ is 19.9 × 10⁻¹⁶ Ω m² along a, 21.3 along c and 22.0 along b, with a harmonic mean of 21.0."]}, "run_times": {"this_property": ["r²SCAN single point with band energies (8 atoms, 288 k-points, bands at 78 k-points): 17 s on 4 vCPUs (AMD EPYC).", "r²SCAN single point with band energies, 4 runs (8 atoms, 288 k-points): from 11 s (bands at 192 k-points) to 15 s (bands at 320 k-points) on 16 vCPUs (AMD EPYC), summing to 51 s.", "BoltzTraP2, band interpolation and Boltzmann transport, 3 runs (8 atoms, 6 bands): from 4 s (78 irreducible k-points) to 5 s (537 irreducible k-points) on 4 vCPUs (AMD EPYC), summing to 14 s.", "Together these used 16 vCPU-minutes."]}}